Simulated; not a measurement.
{"formula": "Sr8PdIn2", "space_group": "C2/m", "property": "plasma frequency and Fermi velocity", "method": {"name": "r²SCAN", "program": "The DFT code and BoltzTraP2 26.3.1", "known_error": "In our tests on 28 metals, its plasma frequencies missed the measured ones by 13% in the median and were mostly too high, most of all in the magnets Fe and FeSn, at 1.7 and 2.6 times the measured."}, "notes": ["BoltzTraP2 interpolated the bands from 1130 irreducible k-points. The sums over the Fermi surface are at 300 K, without spin–orbit coupling. The plasma frequency is Drude's, unscreened. All electrons are taken to have one mean free path λ, which isn't calculated. Correlations that make electrons heavier are left out.", "These are the figures of the magnetic order that is given, and can change much with that order."], "caution": "The crystal's structure or ground state is in some doubt; see the notes after the results.", "values": {"plasma_frequency_eV": 1.66, "rms_fermi_velocity_1e5_m_per_s": 2.49, "resistivity_times_mean_free_path_1e-16_ohm_m2": 48.8, "lowest_plasma_frequency_eV": 1.46, "highest_plasma_frequency_eV": 1.79, "resistivity_times_mean_free_path_along_best_axis_1e-16_ohm_m2": 42.2, "resistivity_times_mean_free_path_along_worst_axis_1e-16_ohm_m2": 60.3, "spin_polarisation_of_current_percent": 10}, "structure": {"cell": {"a": 20.175, "b": 5.793, "c": 7.793, "beta": 108.74}, "sites": [["Sr", "4i", 0.0944, 0, 0.4195], ["Sr", "4i", 0.1548, 0, 0.9539], ["Sr", "4i", 0.2909, 0, 0.7014], ["Sr", "4i", 0.4746, 0, 0.205], ["Pd", "2a", 0, 0, 0], ["In", "4i", 0.3199, 0, 0.2948]], "relaxed_in": "r²SCAN", "starting_structure": "a calculated one from the Alexandria database"}, "ground_state": {"method": "r²SCAN", "program": "dft", "energy_above_hull_meV_per_atom": 57, "magnetic_order": "ferromagnetic", "kind_of_order_is_decided_in_this_method": false}, "notes_on_the_results": {"notes": ["The plasma frequency is 1.79 eV at 8° from c, 1.72 along b and 1.46 at 8° from the normal to the bc plane, with a root mean square of 1.66.", "The resistivity times λ is 42.2 × 10⁻¹⁶ Ω m² at 11° from c, 47.2 along b and 60.3 at 11° from the normal to the bc plane, with a harmonic mean of 48.8.", "The mean plasma frequency is 1.23 eV for the majority spin and 1.11 eV for the minority spin, which add in squares. In these sums the two spins have 0.42 and 0.25 states per eV and atom, with root-mean-square velocities of 2.33 and 2.73 × 10⁵ m/s. With one relaxation time, the current's spin polarisation is 10%, in favour of the majority spin.", "The remaining notes are on the crystal's structure and ground state.", "The magnetic order is undecided, since a rougher run with opposed spins, which are slight within the atomic spheres, ended near or below parallel spins and wasn't followed up. DFT often gives a metal weak moments that the real one lacks, so this one's may not be real."]}, "run_times": {"this_property": ["r²SCAN single point with band energies, 8 runs (11 atoms, 200 k-points, spin-polarised): from 45 s (bands at 403 k-points) to 96 s (bands at 320 k-points) on 16 vCPUs (AMD EPYC), summing to 10 min.", "BoltzTraP2, band interpolation and Boltzmann transport, 4 runs (11 atoms, 16 bands): from 3 s (58 irreducible k-points) to 7 s (1,130 irreducible k-points) on 4 vCPUs (Intel Xeon), summing to 16 s.", "Together these used 2.7 vCPU-hours."]}}